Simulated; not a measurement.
{"series": "Exchange of X in Co(C2H4)2X with NH3, in the gas", "what_changes": "the ligand X", "about": "These values are gathered from the members' own records, and the series may have further members that aren't given here. A pair of members is compared in the methods that have both. The methods disagree on it if two put it in opposite orders, each by more than any stated margin, and it's otherwise too close to tell if one is within that margin. Signs are counted likewise. A percentage is null where the mean size is within the margin. Agreement between methods doesn't show that they're right.", "quantities": [{"quantity": "the reaction's enthalpy at 298 K, in kJ/mol", "methods_and_checks": ["Single points, in Gaussian bases, on PBE0-D3(BJ) structures, with shared vibrational and spin–orbit terms. CCSD(T) is in a triple-zeta basis, with MP2's correction to quadruple zeta. A member may never have been made. The check that follows covers only the members that are marked as within it. On 30 measured exchange enthalpies (nearly all the mean, per ligand, of replacing all of a centre's halides, methyls or hydrides with HF or water), ωB97M-V is off by a mean of 5 kJ/mol (11%), and passes the marks that were set beforehand."], "members": [{"member": "CoCp(C2H4)2 (X = Cp)", "note": "ωB97M-V's reaction energy is 79 kJ/mol below CCSD(T)'s 205 (both electronic), so the main value is unsure. CCSD(T) is unsure for CoCp(C2H4)2, whose T1 diagnostic is 0.042. CCSD(T) is unsure for Co(NH2)(C2H4)2, whose T1 diagnostic is 0.044. Its own record has more doubts.", "ωB97M-V": 116.4, "PBE0-D3(BJ)": 113.2, "r²SCAN-D4": 148.6, "ωB97M(2)": 306.5, "CCSD(T)": 194.9}, {"member": "Co(MeCp)(C2H4)2 (X = MeCp, methylcyclopentadienyl)", "note": "ωB97M-V's reaction energy is 81 kJ/mol below CCSD(T)'s 210 (both electronic), so the main value is unsure. CCSD(T) is unsure for Co(MeCp)(C2H4)2, whose T1 diagnostic is 0.041. CCSD(T) is unsure for Co(NH2)(C2H4)2, whose T1 diagnostic is 0.044. Its own record has more doubts.", "ωB97M-V": 118.7, "PBE0-D3(BJ)": 114.2, "r²SCAN-D4": 150.4, "ωB97M(2)": 312.9, "CCSD(T)": 200.1}, {"member": "Co(acac)(C2H4)2 (X = acac, acetylacetonato)", "note": "The methods disagree on the spin of Co(acac)(C2H4)2: the singlet is lower in ωB97M(2). Every value is for the triplet. CCSD(T) is unsure for Co(NH2)(C2H4)2, whose T1 diagnostic is 0.044.", "ωB97M-V": 125.5, "PBE0-D3(BJ)": 116.8, "r²SCAN-D4": 115.6, "ωB97M(2)": 121.9, "CCSD(T)": 131.6}], "agreement": {"margin": 4.0, "all methods": {"on_each_member's_sign": {"agree": 3, "disagree": 0}, "on_each_pair's_order": {"agree": 0, "disagree": 2, "too_close_to_tell": 1}}, "PBE0-D3(BJ) against ωB97M-V": {"on_each_member's_sign": {"agree": 3, "disagree": 0}, "on_each_pair's_order": {"agree": 0, "disagree": 0, "too_close_to_tell": 3}, "mean_difference": -5.47, "mean_absolute_difference_as_percent_of_the_mean_size": 4.5, "mean_absolute_difference_in_changes_between_members_as_percent_of_their_mean_size": 60.4}, "r²SCAN-D4 against ωB97M-V": {"on_each_member's_sign": {"agree": 3, "disagree": 0}, "on_each_pair's_order": {"agree": 0, "disagree": 2, "too_close_to_tell": 1}, "mean_difference": 18.0, "mean_absolute_difference_as_percent_of_the_mean_size": 20.5, "mean_absolute_difference_in_changes_between_members_as_percent_of_their_mean_size": 462.6}, "ωB97M(2) against ωB97M-V": {"on_each_member's_sign": {"agree": 3, "disagree": 0}, "on_each_pair's_order": {"agree": 0, "disagree": 2, "too_close_to_tell": 1}, "mean_difference": 127.0, "mean_absolute_difference_as_percent_of_the_mean_size": 107.6, "mean_absolute_difference_in_changes_between_members_as_percent_of_their_mean_size": 2173.6}, "CCSD(T) against ωB97M-V": {"on_each_member's_sign": {"agree": 3, "disagree": 0}, "on_each_pair's_order": {"agree": 0, "disagree": 2, "too_close_to_tell": 1}, "mean_difference": 55.3, "mean_absolute_difference_as_percent_of_the_mean_size": 46.0, "mean_absolute_difference_in_changes_between_members_as_percent_of_their_mean_size": 827.5}}}, {"quantity": "the saddle point's enthalpy over the separate reactants at 298 K, in kJ/mol", "methods_and_checks": ["Single points, in Gaussian bases, on PBE0-D3(BJ) structures, with shared vibrational and spin–orbit terms. CCSD(T) is in a triple-zeta basis, with MP2's correction to quadruple zeta. A member may never have been made. The check that follows covers only the members that are marked as within it. A check on 9 measured activation energies (of β-hydride elimination from alkyls of B, Al and Ga, and of the decay of SiH4, Si2H6 and GeH4) missed its marks, as only 5 gave a saddle in PBE0. With ωB97M-V added for such saddles, 9 of the same cases give one, and ωB97M-V is off by a mean of 10 kJ/mol (6.3%), and most on Si2H6, whose saddle lies under its products. Its changes between like molecules are 83% off, and too few are clear for a verdict. Any complex of the two reactants isn't calculated here. Where a Lewis acid meets a base such as NH3 or H2O, the barrier from their complex can be higher by 100 kJ/mol or more."], "members": [{"member": "CoCp(C2H4)2 (X = Cp)", "note": "PBE0-D3(BJ) gave no saddle here that could be followed down to both sides, so for this barrier the structures and vibrations of the saddle and the reactants are ωB97M-V's. The saddle is a singlet, and leads to products of that spin or to their complex. Reaching the triplet product needs a change of spin, and a saddle in that spin may lie lower. ωB97M-V's reaction energy is 79 kJ/mol below CCSD(T)'s 205 (both electronic), so the main value is unsure. In ωB97M-V, the saddle is a mixture of spins (⟨S²⟩ is 1.00, against 0.00 for a pure singlet), and its energy isn't corrected for that. Its own record has more doubts.", "ωB97M-V": 184.7, "PBE0-D3(BJ)": 163.9, "r²SCAN-D4": 201.4, "ωB97M(2)": 364.5}, {"member": "Co(MeCp)(C2H4)2 (X = MeCp, methylcyclopentadienyl)", "note": "The saddle is a singlet, and leads to products of that spin or to their complex. Reaching the triplet product needs a change of spin, and a saddle in that spin may lie lower. ωB97M-V's reaction energy is 81 kJ/mol below CCSD(T)'s 210 (both electronic), so the main value is unsure. In ωB97M-V, the saddle is a mixture of spins (⟨S²⟩ is 1.00, against 0.00 for a pure singlet), and its energy isn't corrected for that. Its own record has more doubts.", "ωB97M-V": 186.3, "PBE0-D3(BJ)": 164.9, "r²SCAN-D4": 202.5, "ωB97M(2)": 370.2}], "agreement": {"margin": 4.0, "all methods": {"on_each_member's_sign": {"agree": 2, "disagree": 0}, "on_each_pair's_order": {"agree": 0, "disagree": 0, "too_close_to_tell": 1}}, "PBE0-D3(BJ) against ωB97M-V": {"on_each_member's_sign": {"agree": 2, "disagree": 0}, "on_each_pair's_order": {"agree": 0, "disagree": 0, "too_close_to_tell": 1}, "mean_difference": -21.1, "mean_absolute_difference_as_percent_of_the_mean_size": 11.4, "mean_absolute_difference_in_changes_between_members_as_percent_of_their_mean_size": null}, "r²SCAN-D4 against ωB97M-V": {"on_each_member's_sign": {"agree": 2, "disagree": 0}, "on_each_pair's_order": {"agree": 0, "disagree": 0, "too_close_to_tell": 1}, "mean_difference": 16.5, "mean_absolute_difference_as_percent_of_the_mean_size": 8.9, "mean_absolute_difference_in_changes_between_members_as_percent_of_their_mean_size": null}, "ωB97M(2) against ωB97M-V": {"on_each_member's_sign": {"agree": 2, "disagree": 0}, "on_each_pair's_order": {"agree": 0, "disagree": 0, "too_close_to_tell": 1}, "mean_difference": 182.0, "mean_absolute_difference_as_percent_of_the_mean_size": 98.0, "mean_absolute_difference_in_changes_between_members_as_percent_of_their_mean_size": null}}}]}